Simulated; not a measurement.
{"formula": "Nb2Mo4Ge3C3", "space_group": "C2/c", "property": "Bader charges", "method": {"name": "r²SCAN, with Bader's analysis of the density", "program": "our DFT code", "known_error": "In our tests on over 100 crystals, our DFT code's and VASP's mean charges of an element differed by 0.01 e in the median, and by about 0.3 e at most, in perchlorates, where our DFT code's match a calculation with all the electrons."}, "notes": ["A Bader charge is not an oxidation state: in a salt it's usually smaller, and in an alloy it also counts how the atoms share the space.", "Our own script averages the atoms' charges, and gives any maximum of the density on a bond between two like atoms of a non-metal or metalloid to those atoms.", "Electrons between the atoms, as in an electride, count as an atom's unless the density has a maximum there."], "values": {"mean_charges_e": {"Nb": 1.46, "Mo": 0.94, "Ge": -0.63, "C": -1.6}, "mean_basin_volumes_Å3": {"Nb": 12.6, "Mo": 13.3, "Ge": 18.1, "C": 10.1}}, "structure": {"cell": {"a": 9.531, "b": 5.513, "c": 12.815, "beta": 104.39}, "sites": [["Nb", "8f", 0.0521, 0.0844, 0.9017], ["Mo", "8f", 0.1129, 0.4202, 0.0876], ["Mo", "8f", 0.2193, 0.415, 0.4127], ["Ge", "4e", 0, 0.5618, 0.25], ["Ge", "8f", 0.1773, 0.0945, 0.2492], ["C", "4c", 0.25, 0.25, 0], ["C", "8f", 0.0809, 0.2438, 0.5]], "relaxed_in": "r²SCAN", "starting_structure": "a calculated one from the Open Quantum Materials Database"}, "ground_state": {"method": "r²SCAN", "program": "our DFT code", "energy_above_hull_meV_per_atom": 64, "magnetic_order": "none"}, "run_times": {"this_property": ["Our DFT code, r²SCAN single point with Bader charges (24 atoms, 288 k-points): 42 s on 16 vCPUs (Intel Xeon)."]}}